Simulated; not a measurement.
{"formula": "Ba3Ag2Ga2", "space_group": "C2/m", "property": "optical response and colour of a metal", "method": {"name": "r²SCAN", "program": "dft", "known_error": "In our tests on 21 metals, its reflectance near 633 nm missed the measured one by 4 percentage points in the median, but by 19 to 28 in copper, TiN and AuAl₂, and in an earlier test by 38 in VN."}, "notes": ["The spectrum is that of independent particles, without local fields or spin–orbit coupling. The free electrons' damping isn't calculated, but taken as 0.1 eV. The transitions between bands are smeared by 0.1 eV, and their lifetimes, which would smooth peaks and dips, are left out.", "A reflectance is a flat surface's at normal incidence, and the colour is that of its mirror reflection in daylight. They and ε are means over polarisations. The film is free-standing and has that mean ε, and the sunlight is AM1.5G. The sphere is far smaller than the wavelength, and a value for a range is a mean over photon energy. The dip is the lowest clear local minimum from 390 to 750 nm, and its place is only rough.", "r²SCAN puts the filled d bands of Ag too high, so any transitions from them begin too low, in a true metal by some tenths of an eV.", "The lowest plasmon is taken as the first energy at which ε₁ rises through zero with an ε₂ under 2, or under 5 if that zero is sharp. The strongest peak of energy loss can lie far higher. Over 8 eV ε₁ often grazes zero, so the plasmon can be many eV wide, and another zero could have counted. Its energy hasn't been tested against measurement."], "values": {"unscreened_plasma_energy_of_free_electrons_eV": 2.73, "least_unscreened_plasma_energy_over_polarisations_eV": 2.06, "polarisation_of_plasmon_and_onset": "in the direction in which the crystal conducts best", "lowest_plasmon_eV": 8.88, "interband_onset_eV": null, "reflectance_percent": {"450 nm": 39, "550 nm": 46, "633 nm": 50, "650 nm": 50}, "permittivity_at_633_nm": {"ε1": -2.4, "ε2": 12}, "dip_in_reflectance": {"wavelength_nm": 440, "reflectance_percent": 38}, "interband_ε2": {"0.5 eV": 32, "0.75 eV": 19, "1 eV": 25, "1.25 eV": 22, "1.5 eV": 16, "2 eV": 12, "3 eV": 8.5, "5 eV": 4.2}, "plasmonic_quality_−ε1/ε2_at_633_nm": 0.19, "colour_CIELAB": {"L*": 74, "a*": 2, "b*": 8, "C*": 8}, "sunlight_absorbed_by_an_opaque_piece_percent": 48, "daylight_through_a_10_nm_film_percent": 42, "width_of_hyperbolic_range_eV": 0.0, "absorption_of_a_small_sphere_in_water_um2_per_um3": {"400 to 700 nm": 28, "700 to 1350 nm": 7.8}, "mean_interband_ε2_from_800_to_2500_nm": 21}, "structure": {"cell": {"a": 12.538, "b": 4.463, "c": 9.02, "beta": 112.38}, "sites": [["Ba", "2a", 0, 0, 0], ["Ba", "4i", 0.1795, 0, 0.6439], ["Ag", "4i", 0.4871, 0, 0.6707], ["Ga", "4i", 0.2994, 0, 0.0556]], "relaxed_in": "r²SCAN", "starting_structure": "a calculated one from the Alexandria database"}, "ground_state": {"method": "r²SCAN", "program": "dft", "energy_above_hull_meV_per_atom": 53, "magnetic_order": "none"}, "notes_on_the_results": {"notes": ["The free electrons' plasma energy is 2.73 eV (3.2 at 48° from c, 2.8 along b and 2.1 at 26° from a). The plasmon is given for light polarised in the direction in which the crystal conducts best. That polarisation's ε₁ first rises through zero at 3.17 eV, but with an ε₂ of 6.8 that is too damped to count as a plasmon. The lowest zero that is sharp, or has little loss, is the plasmon at 8.88 eV.", "Up to 8 eV, the mean ε₂ of the transitions between bands has a local peak of 25 at 1.0 eV. For light polarised in the direction in which the crystal conducts best, the ε₂ of the transitions between bands is already over 1 at 0.3 eV, the lowest energy that is looked at, so no onset is given. A clear window, in which it stays under 1 just above the plasmon, is looked for only where the plasmon lies under 5 eV.", "At 633 nm, depending on the polarisation, the reflectance runs from 48 to 52%, a contrast of 4 points.", "The absorption of a small sphere of it in water has no strong, clear peak between 0.5 and 5 eV, but rises to 86 μm² per μm³ by 5 eV. The sphere's plasmon needs ε₁ near −3.5 and a small ε₂.", "From 0.56 eV to 1.88 eV, ε₁ is negative for one polarisation and positive for another, and that is the widest of several such stretches. But to count as hyperbolic it has to be larger in size than ε₂ in both, and no such range is 0.05 eV wide. Within that stretch it comes nearest at 0.72 eV, where ε is −14 + 24i at 37° from c and 10 + 17i at 15° from a."]}, "run_times": {"this_property": ["r²SCAN single point with independent-particle optics (7 atoms, 288 k-points, 127 bands, k·p interpolation between the k-points): 2.0 min on 4 vCPUs (AMD EPYC)."]}}